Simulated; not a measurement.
{"formula": "C15H12Ag2N4O6S", "space_group": "P-1", "property": "Bader charges", "method": {"name": "r²SCAN+rVV10, with Bader's analysis of the density", "program": "our DFT code", "known_error": "In our tests on over 100 crystals, our DFT code's and VASP's mean charges of an element differed by 0.01 e in the median, and by about 0.3 e at most, in perchlorates, where our DFT code's match a calculation with all the electrons."}, "notes": ["Sites are numbered by element in the order of the structure's list, and are given only where an element's atoms differ by 0.05 e or more.", "A Bader charge is not an oxidation state: in a salt it's usually smaller, and in an alloy it also counts how the atoms share the space.", "Our own script averages the atoms' charges, and gives any maximum of the density on a bond between two like atoms of a non-metal or metalloid to those atoms.", "The remaining notes are on the crystal's structure and ground state.", "r²SCAN+rVV10 puts Cu's and Ag's filled d levels too high, so such a compound's gap is typically 0.6 to 1.1 eV too narrow, and can close."], "values": {"mean_charges_e": {"Ag": 0.64, "C": 0.11, "O": -0.57, "N": -0.21, "H": 0.1, "S": 0.04}, "charges_of_unlike_sites_e": {"Ag1": 0.6, "Ag2": 0.68, "C1": -0.02, "C2": 0.59, "C3": 0.52, "C4": -0.05, "C5": 0.42, "C6": -0.02, "C7": 0.01, "C8": -0.03, "C9": 0.48, "C10": -0.01, "C11": -0.04, "C12": -0.01, "C13": -0.09, "C14": -0.02, "C15": -0.02, "O1": -0.55, "O2": -0.62, "O3": -0.54, "O4": -0.56, "O5": -0.59, "O6": -0.57, "N1": 0.88, "N2": -1.29, "N3": -1.3, "N4": 0.87, "H1": 0.09, "H2": 0.09, "H3": 0.12, "H4": 0.11, "H5": 0.14, "H6": 0.14, "H7": 0.09, "H8": 0.07, "H9": 0.08, "H10": 0.12, "H11": 0.06, "H12": 0.11}, "mean_basin_volumes_Å3": {"Ag": 19.4, "C": 10.5, "O": 14.9, "N": 9.3, "H": 5.9, "S": 17.6}}, "structure": {"cell": {"a": 8.306, "b": 10.251, "c": 10.744, "alpha": 105.5, "beta": 102.71, "gamma": 97.89}, "sites": [["Ag", "2i", 0.0843, 0.4188, 0.0813], ["Ag", "2i", 0.223, 0.9606, 0.0517], ["C", "2i", 0.1412, 0.1532, 0.6967], ["C", "2i", 0.1444, 0.2188, 0.8302], ["C", "2i", 0.1639, 0.6205, 0.3844], ["C", "2i", 0.2088, 0.2305, 0.6274], ["C", "2i", 0.2209, 0.7339, 0.2367], ["C", "2i", 0.2249, 0.7413, 0.4917], ["C", "2i", 0.2898, 0.8583, 0.3379], ["C", "2i", 0.2916, 0.8612, 0.4682], ["C", "2i", 0.2808, 0.4304, 0.8293], ["C", "2i", 0.2841, 0.3716, 0.6935], ["C", "2i", 0.3659, 0.4526, 0.6288], ["C", "2i", 0.3656, 0.5706, 0.8977], ["C", "2i", 0.3794, 0.6379, 0.0416], ["C", "2i", 0.4482, 0.6444, 0.8315], ["C", "2i", 0.448, 0.5868, 0.6974], ["O", "2i", 0.1079, 0.3128, 0.2821], ["O", "2i", 0.1256, 0.1638, 0.1022], ["O", "2i", 0.1477, 0.1087, 0.2865], ["O", "2i", 0.2407, 0.87, 0.8035], ["O", "2i", 0.3977, 0.0685, 0.9302], ["O", "2i", 0.483, 0.9401, 0.7713], ["N", "2i", 0.1266, 0.1954, 0.2265], ["N", "2i", 0.1624, 0.6159, 0.2583], ["N", "2i", 0.2072, 0.3517, 0.8947], ["N", "2i", 0.3734, 0.9592, 0.834], ["H", "2i", 0.0841, 0.044, 0.6526], ["H", "2i", 0.0914, 0.1582, 0.8859], ["H", "2i", 0.1142, 0.5236, 0.3981], ["H", "2i", 0.2065, 0.1865, 0.5229], ["H", "2i", 0.2206, 0.7416, 0.5918], ["H", "2i", 0.3384, 0.9494, 0.3142], ["H", "2i", 0.3441, 0.956, 0.5507], ["H", "2i", 0.3619, 0.4054, 0.5246], ["H", "2i", 0.3752, 0.5636, 0.0975], ["H", "2i", 0.492, 0.72, 0.0875], ["H", "2i", 0.5122, 0.6504, 0.6498], ["H", "2i", 0.5167, 0.7492, 0.8854], ["S", "2i", 0.2024, 0.7246, 0.0658]], "relaxed_in": "r²SCAN+rVV10", "starting_structure": "a measured one from the Crystallography Open Database"}, "ground_state": {"method": "r²SCAN+rVV10", "program": "our DFT code", "energy_above_hull_meV_per_atom": 445, "magnetic_order": "none"}, "notes_on_the_results": {"notes": ["The basins leave out 2% of the cell, where the density is under 0.001 electrons per bohr³.", "The remaining notes are on the crystal's structure and ground state.", "Its volume ends 6% smaller than in the measured structure from which it began. The calculation leaves out thermal and zero-point expansion."]}, "run_times": {"this_property": ["Our DFT code, r²SCAN+rVV10 single point with Bader charges (80 atoms, 45 k-points): 60 s on 16 vCPUs (AMD EPYC)."]}}